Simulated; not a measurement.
{"material": "amorphous SiO₂/largely crystalline HfO₂ with an oxide layer of 50% Ba and 50% Tl", "family": "dipole layers between amorphous silica and largely crystalline hafnia", "design": {"dopant": "Tl", "codopant": "Ba", "share": 50}, "added_cations_1e14_per_cm2": {"Ba": 3.63, "Tl": 3.63}, "method": "Learned potentials made this structure. NEP89 quenched the two films, and PET-MAD relaxed them, and then, with every mass set to 25 u, melted the middle of the stack at 5000 K, held it at 3200 K for 4.5 ps, cooled it to 1400 K in 9 ps and then to 100 K, and relaxed it. r²SCAN at 500 eV (PAW, Γ point, dipole correction) then relaxed it for up to 12 steps, towards 0.12 eV/Å. Atoms tagged 0 stayed where the potentials put them, and those tagged 2 moved as one body. The undoped stacks' and crystalline oxides' values were calculated beforehand in the DFT code, with the same PAW files. A threshold shift is the vacuum step of a blank, which is the same stack with a layer of HfO₂, less this stack's.", "check_against_measurements": "This method missed its check: for six elements, differences between mean shifts were 0.32 V off, where 0.25 was allowed and predicting no change gives 0.44. That supports a large change's direction, and not its size. The other quantities are unchecked. No measured shift was compared for Ba. No measured shift was compared for Tl.", "limits": "There is no silicon channel, gate metal or fixed charge, and the layer was put at the interface by hand. The potentials have no explicit long-range electrostatics. PET-MAD's energies favour large dipoles more than r²SCAN's do, so it probably exaggerates differences between layers. The slab's free faces can set its gap. The melt's height is fixed by an assumed volume for each oxide, which the added thickness mostly repeats.", "note": "This is one small glass. Its step scatters from glass to glass by 0.6 to 1.2 V, depending on the layer, so only the mean of many is a prediction. A state's shares are as the DFT code divides it among the atoms, and another division would give other shares.", "zero_of_the_shifts": "The blank only adds HfO₂ to HfO₂, which should shift nothing, yet its vacuum step lies 0.26 ± 0.05 V from that of the stack with no layer, for an unknown cause. So the zero of these shifts is unsure by about that much, and those from the blank were mostly more negative than the measured ones.", "threshold_shift_of_all_cells_V": {"mean": -1.198, "standard_error": 0.087, "cells": 123, "mean_from_the_stack_with_no_layer": -0.944}, "r2SCAN": {"vacuum_step_hafnia_less_silica_eV": -1.087, "slab_gap_eV": 3.04, "highest_filled_state_shares": {"O": 0.56, "Si": 0.01, "Hf": 0.03, "Tl": 0.39, "Ba": 0.01}, "lowest_empty_state_shares": {"O": 0.36, "Si": 0.02, "Hf": 0.02, "Tl": 0.46, "Ba": 0.13}, "threshold_shift_V": 0.06, "largest_force_left_eV_per_angstrom": 0.079, "dopants": {"Ba": {"effective_coordination_number": 4.74, "oxygen_bond_angstrom": 2.67, "share_of_its_oxygens_on_Si": 0.38, "share_of_its_oxygens_on_Hf": 0.62}, "Tl": {"effective_coordination_number": 2.79, "oxygen_bond_angstrom": 2.503, "share_of_its_oxygens_on_Si": 0.42, "share_of_its_oxygens_on_Hf": 0.58}}, "Si_O_Si_bridges": 46, "oxygens_on_one_Si": 4, "O_O_bonds": 0}, "structure_from_the_learned_potentials": {"cell_angstrom": [10.5, 10.5, 29.0], "elements": "O Si O Si O O O O O O Si O Si O O O O Si O Si O O O Si O O Si O O O O Si Si Si O O Si O Si O O O O O O O Si Si Si O Si O Si Si O Si O O O O Si O Si Si O O O O O O Si O O Hf O O O O O O O Hf O O Hf O O Hf Hf Hf Hf O O O O O Hf O O O O O Hf O Hf Hf Hf O Hf O Hf Hf O O O Hf O Hf Hf O O O O Hf O O O O O O Hf O O Hf O O Hf O O Hf Hf O O O O O O O Tl Tl Ba Tl O Tl Ba O Ba Ba", "tags": "10001100010110110101101110011001111100011100111000100111100001000000010011211212221112221112221121211221212112211211211221221222211222112112221111111111111111", "positions_angstrom": [[0.86, 3.417, 9.894], [8.499, 0.38, 6.24], [6.005, 5.307, 7.833], [9.253, 5.872, 6.775], [7.233, 2.07, 11.75], [7.148, 3.723, 9.527], [2.183, 1.842, 8.021], [8.112, 10.235, 7.684], [0.698, 2.908, 6.101], [6.372, 8.931, 9.078], [9.8, 2.844, 6.948], [10.062, 5.632, 10.1], [0.958, 1.978, 9.127], [5.594, 0.103, 7.214], [3.624, 4.018, 12.279], [10.226, 1.463, 12.862], [1.512, 9.627, 7.69], [6.753, 8.51, 10.587], [10.091, 1.973, 8.284], [9.431, 7.069, 9.711], [4.554, 3.794, 9.774], [7.318, 10.379, 5.228], [6.558, 0.988, 9.541], [4.623, 4.6, 11.182], [7.243, 9.824, 11.436], [7.854, 5.862, 5.943], [1.434, 7.113, 5.926], [1.108, 9.794, 12.231], [3.079, 8.298, 9.573], [1.994, 0.681, 5.661], [9.397, 4.352, 7.314], [0.939, 8.178, 11.929], [0.822, 0.862, 11.893], [2.213, 3.336, 12.701], [0.313, 7.43, 13.182], [5.292, 8.103, 11.258], [5.011, 2.874, 6.025], [5.503, 6.865, 5.725], [4.252, 7.87, 5.733], [7.984, 7.425, 10.452], [2.594, 7.769, 11.948], [0.786, 0.848, 10.251], [9.069, 6.907, 8.039], [4.816, 9.271, 5.017], [0.095, 8.025, 10.451], [4.071, 6.024, 10.702], [7.387, 3.552, 11.115], [2.5, 8.381, 8.081], [2.096, 2.129, 6.417], [8.59, 2.023, 6.218], [3.78, 7.593, 10.852], [5.71, 4.23, 5.444], [5.738, 3.947, 8.709], [10.434, 4.299, 10.892], [8.94, 3.908, 11.512], [6.437, 0.76, 11.164], [0.917, 4.3, 12.211], [1.685, 7.072, 7.546], [0.053, 6.23, 5.807], [9.991, 10.393, 5.934], [1.025, 9.971, 6.16], [6.175, 4.508, 11.76], [6.66, 10.376, 8.396], [6.28, 5.552, 6.232], [3.852, 8.416, 7.2], [5.303, 1.534, 5.143], [3.381, 3.003, 5.991], [5.571, 2.79, 7.57], [1.128, 8.597, 5.331], [2.187, 1.802, 12.147], [5.718, 0.02, 5.591], [2.946, 6.941, 5.24], [8.026, 2.611, 19.82], [7.924, 9.408, 18.574], [6.31, 9.265, 22.163], [7.854, 4.04, 16.116], [4.847, 9.16, 16.384], [6.308, 4.019, 22.164], [9.786, 2.601, 18.046], [8.061, 3.692, 23.975], [8.06, 8.944, 23.976], [4.558, 5.133, 22.458], [0.745, 7.693, 19.385], [1.154, 0.106, 20.289], [9.774, 1.416, 19.774], [9.809, 9.267, 22.16], [1.067, 1.25, 23.923], [8.059, 10.382, 22.45], [0.934, 3.995, 18.348], [2.845, 1.614, 19.846], [8.045, 3.864, 18.067], [9.812, 1.292, 21.969], [4.561, 1.25, 23.922], [2.807, 4.02, 22.165], [6.101, 2.918, 18.076], [9.798, 10.292, 18.478], [4.561, 10.38, 22.451], [4.578, 0.186, 20.248], [1.058, 3.69, 23.983], [4.537, 4.885, 16.463], [3.129, 8.32, 18.895], [6.31, 6.543, 21.973], [2.809, 7.796, 23.554], [8.046, 5.32, 20.407], [2.809, 2.544, 23.55], [4.503, 4.226, 18.366], [9.81, 2.546, 23.551], [9.681, 5.23, 18.308], [1.255, 9.437, 18.47], [1.055, 8.944, 23.977], [1.059, 5.131, 22.457], [9.763, 6.416, 19.895], [7.964, 8.774, 16.723], [2.812, 1.297, 21.962], [7.998, 0.139, 20.338], [2.593, 6.644, 19.81], [4.555, 3.69, 23.978], [6.49, 6.594, 19.891], [4.591, 9.602, 18.26], [9.813, 4.016, 22.164], [8.052, 1.254, 23.92], [1.029, 5.313, 20.34], [1.066, 6.503, 23.926], [1.058, 10.383, 22.449], [8.29, 7.771, 19.693], [2.814, 6.546, 21.97], [2.808, 9.271, 22.168], [9.809, 6.542, 21.973], [8.061, 6.502, 23.928], [0.858, 4.013, 16.406], [6.243, 1.623, 19.815], [6.308, 1.293, 21.964], [4.561, 8.94, 23.976], [6.31, 7.794, 23.555], [1.014, 2.595, 19.918], [2.861, 2.946, 18.152], [9.81, 7.799, 23.552], [4.528, 5.69, 20.096], [5.97, 8.2, 18.835], [6.308, 2.545, 23.548], [8.061, 5.132, 22.455], [4.56, 6.5, 23.932], [2.856, 0.335, 18.223], [4.542, 2.799, 20.076], [4.96, 0.718, 11.688], [6.375, 0.268, 18.24], [6.53, 5.424, 18.308], [2.554, 5.484, 18.233], [6.691, 10.489, 15.494], [9.955, 9.253, 14.76], [2.012, 1.471, 16.018], [3.801, 10.319, 13.323], [1.202, 9.377, 16.549], [5.733, 3.198, 15.247], [9.686, 3.444, 14.367], [2.138, 3.375, 14.278], [6.324, 6.895, 16.236], [2.263, 5.795, 15.454]]}, "structure_after_r2SCAN": {"cell_angstrom": [10.5, 10.5, 29.0], "elements": "O Si O Si O O O O O O Si O Si O O O O Si O Si O O O Si O O Si O O O O Si Si Si O O Si O Si O O O O O O O Si Si Si O Si O Si Si O Si O O O O Si O Si Si O O O O O O Si O O Hf O O O O O O O Hf O O Hf O O Hf Hf Hf Hf O O O O O Hf O O O O O Hf O Hf Hf Hf O Hf O Hf Hf O O O Hf O Hf Hf O O O O Hf O O O O O O Hf O O Hf O O Hf O O Hf Hf O O O O O O O Tl Tl Ba Tl O Tl Ba O Ba Ba", "tags": "10001100010110110101101110011001111100011100111000100111100001000000010011211212221112221112221121211221212112211211211221221222211222112112221111111111111111", "positions_angstrom": [[0.795, 3.414, 9.934], [8.499, 0.38, 6.24], [6.005, 5.307, 7.833], [9.253, 5.872, 6.775], [7.122, 2.063, 11.783], [7.126, 3.719, 9.542], [2.183, 1.842, 8.021], [8.112, 10.235, 7.684], [0.698, 2.908, 6.101], [6.326, 8.945, 9.085], [9.8, 2.844, 6.948], [9.952, 5.612, 10.138], [0.948, 1.987, 9.138], [5.594, 0.103, 7.214], [3.504, 3.878, 12.169], [9.991, 1.313, 12.866], [1.512, 9.627, 7.69], [6.684, 8.505, 10.592], [10.091, 1.973, 8.284], [9.369, 7.054, 9.703], [4.519, 3.794, 9.724], [7.318, 10.379, 5.228], [6.61, 1.002, 9.527], [4.527, 4.54, 11.157], [7.128, 9.824, 11.455], [7.854, 5.862, 5.943], [1.434, 7.113, 5.926], [0.981, 9.749, 12.202], [3.067, 8.288, 9.572], [1.994, 0.681, 5.661], [9.397, 4.352, 7.314], [0.836, 8.148, 11.862], [0.644, 0.814, 11.9], [2.081, 3.334, 12.734], [0.148, 7.351, 13.042], [5.23, 8.055, 11.26], [5.011, 2.874, 6.025], [5.503, 6.865, 5.725], [4.252, 7.87, 5.733], [7.929, 7.435, 10.451], [2.486, 7.73, 11.914], [0.745, 0.854, 10.26], [9.069, 6.907, 8.039], [4.816, 9.271, 5.017], [0.048, 8.025, 10.366], [3.976, 5.982, 10.736], [7.306, 3.539, 11.13], [2.5, 8.381, 8.081], [2.096, 2.129, 6.417], [8.59, 2.023, 6.218], [3.71, 7.552, 10.856], [5.71, 4.23, 5.444], [5.738, 3.947, 8.709], [10.346, 4.289, 10.935], [8.85, 3.875, 11.55], [6.345, 0.762, 11.126], [0.823, 4.318, 12.244], [1.685, 7.072, 7.546], [0.053, 6.23, 5.807], [9.991, 10.393, 5.934], [1.025, 9.971, 6.16], [6.076, 4.481, 11.761], [6.66, 10.376, 8.396], [6.28, 5.552, 6.232], [3.852, 8.416, 7.2], [5.303, 1.534, 5.143], [3.381, 3.003, 5.991], [5.571, 2.79, 7.57], [1.128, 8.597, 5.331], [1.963, 1.759, 12.299], [5.718, 0.02, 5.591], [2.946, 6.941, 5.24], [6.998, 2.655, 19.488], [6.889, 9.421, 18.26], [5.264, 9.316, 21.771], [6.865, 4.215, 15.845], [3.902, 9.258, 16.016], [5.262, 4.069, 21.772], [8.681, 2.646, 17.626], [7.015, 3.743, 23.583], [7.014, 8.994, 23.584], [3.512, 5.183, 22.066], [-0.298, 7.735, 18.952], [0.118, 0.151, 19.895], [8.726, 1.465, 19.376], [8.763, 9.317, 21.768], [0.021, 1.301, 23.531], [7.013, 10.432, 22.058], [-0.089, 3.955, 17.831], [1.823, 1.665, 19.447], [7.005, 3.989, 17.811], [8.766, 1.342, 21.576], [3.515, 1.301, 23.53], [1.76, 4.07, 21.773], [5.086, 3.005, 17.753], [8.752, 10.339, 18.114], [3.514, 10.431, 22.058], [3.543, 0.234, 19.851], [0.011, 3.741, 23.591], [3.606, 4.993, 16.148], [2.088, 8.349, 18.477], [5.263, 6.593, 21.581], [1.763, 7.847, 23.162], [7.028, 5.327, 19.973], [1.762, 2.594, 23.158], [3.464, 4.309, 18.0], [8.764, 2.596, 23.159], [8.735, 5.278, 17.881], [0.218, 9.498, 18.089], [0.009, 8.994, 23.585], [0.013, 5.181, 22.065], [8.76, 6.437, 19.496], [7.012, 8.704, 16.443], [1.766, 1.347, 21.57], [6.953, 0.184, 19.965], [1.538, 6.671, 19.393], [3.509, 3.741, 23.586], [5.465, 6.663, 19.515], [3.572, 9.632, 17.889], [8.766, 4.066, 21.772], [7.006, 1.304, 23.528], [-0.005, 5.366, 19.972], [0.019, 6.553, 23.534], [0.012, 10.433, 22.057], [7.268, 7.798, 19.372], [1.768, 6.597, 21.578], [1.762, 9.321, 21.776], [8.763, 6.593, 21.581], [7.015, 6.553, 23.536], [-0.102, 3.811, 15.881], [5.206, 1.674, 19.439], [5.261, 1.343, 21.572], [3.514, 8.99, 23.584], [5.264, 7.845, 23.163], [-0.026, 2.631, 19.447], [1.879, 2.979, 17.74], [8.764, 7.849, 23.16], [3.475, 5.748, 19.686], [4.948, 8.3, 18.545], [5.261, 2.596, 23.156], [7.015, 5.183, 22.063], [3.513, 6.55, 23.54], [1.835, 0.367, 17.834], [3.5, 2.848, 19.722], [4.831, 0.748, 11.51], [5.368, 0.324, 17.852], [5.517, 5.538, 17.928], [1.463, 5.508, 17.813], [5.941, 10.48, 15.298], [9.126, 9.053, 14.358], [1.31, 1.355, 15.499], [3.624, 10.227, 13.106], [0.141, 9.483, 16.154], [4.759, 3.114, 15.09], [8.555, 2.957, 14.416], [2.125, 3.456, 14.294], [5.452, 6.805, 15.741], [1.338, 5.804, 15.043]]}, "run_times": ["melt and quench of 2 cells with the learned potential PET-MAD, 64 runs (158 atoms): 1,939 to 5,186 s each on 4 vCPUs (AMD EPYC, Intel Xeon).", "r²SCAN relaxation, 123 runs (158 atoms): 122 to 1,612 s each on 16 vCPUs (AMD EPYC, Intel Xeon).", "HSE06 single point, 4 runs (158 atoms): 371 to 1,193 s each on 16 vCPUs (AMD EPYC, Intel Xeon)."]}